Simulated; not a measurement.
{"formula": "Sc5Se7", "space_group": "C2/m", "property": "surface energy and work function", "of": {"face": "(1 0 1)", "termination": "Se, with Se at 0.25 Å, Se at 0.84 Å and Sc at 1.28 Å beneath it as cut"}, "method": {"name": "r²SCAN on a slab", "program": "dft", "known_error": "In our r²SCAN tests, work functions were 0.2 eV too low on average and up to 0.7 (37 faces of 16 crystals), and five elements' mean surface energies within 21% of measurement; compounds' are untested."}, "notes": ["The surface stress is rough: in our test on one face of a metal, it went from 0.8 to 1.9 N/m with the mesh and the thickness.", "The cut breaks 11.2 Sc–Se (2.70 to 2.79 Å) bonds per nm², for the two new faces together.", "The slab is bare and stoichiometric. A learned potential (PET-OMat) chose its cut and starting positions, from which r²SCAN relaxed it, with its middle held. A reconstruction may have been missed, and no other thickness was tried."], "values": {"surface_energy_J_per_m2": 0.52, "work_function_eV": 4.35, "tensile_surface_stress_averaged_over_directions_N_per_m": 1.3, "outer_atoms_move_out_from_slab_middle_A": {"Se": -0.19}}, "structure": {"cell": {"a": 12.623, "b": 3.744, "c": 11.638, "beta": 104.1}, "sites": [["Sc", "2a", 0, 0, 0], ["Sc", "4i", 0.1131, 0, 0.4231], ["Sc", "4i", 0.3001, 0, 0.1843], ["Se", "2d", 0, 0.5, 0.5], ["Se", "4i", 0.0391, 0, 0.7853], ["Se", "4i", 0.2586, 0, 0.6456], ["Se", "4i", 0.3417, 0, 0.9498]], "relaxed_in": "r²SCAN", "starting_structure": "a calculated one from the Alexandria database", "slab": {"atoms": 36, "thickness_A": 11.2, "surface_cell": {"a": 3.74, "b": 19.14, "gamma": 90.0}}}, "ground_state": {"method": "r²SCAN", "program": "dft", "energy_above_hull_meV_per_atom": 67, "magnetic_order": "none"}, "run_times": {"this_property": ["The learned potential PET-OMat, first guess at the structure, which DFT may not use (12 atoms): 12 s on 4 vCPUs (AMD EPYC).", "The learned potential PET-OMat, screening and relaxations of candidate slabs, 3 runs (at most 112 atoms): from 70 s (1 face) to 7.2 min (15 faces) on 16 vCPUs (AMD EPYC), summing to 10 min.", "r²SCAN relaxation in a fixed cell, 4 runs (cell with vacuum): from 43 s (12 atoms, 60 k-points, 5 steps) to 2.5 min (72 atoms, 12 k-points, 5 steps) on 16 vCPUs (Intel Xeon), summing to 5.3 min.", "r²SCAN single point, 5 runs: from 55 s (12 atoms, 135 k-points, cell with vacuum) to 2.8 min (72 atoms, 25 k-points, cell with vacuum) on 16 vCPUs (Intel Xeon), summing to 7.8 min.", "r²SCAN single point (12 atoms, 810 k-points): 32 s on 16 vCPUs (AMD EPYC).", "r²SCAN single point (12 atoms, 810 k-points): 2.3 min on 4 vCPUs (Intel Xeon 6975P-C).", "Together these used 6.6 vCPU-hours.", "These runs were for 4 cuts of its faces together."]}}